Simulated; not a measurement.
{"property": "XPS core-level shifts at a defect", "host": "monoclinic ZrO₂", "formula": "ZrO2", "space_group": "P2_1/c", "defect": "Cl on a site of O next to Y on a site of Zr", "symbol": "Cl_O–Y_Zr(0)", "charge": 0, "series": ["Core-level shifts of Cl in monoclinic ZrO₂", "Core-level shifts of Y in monoclinic ZrO₂", "Core-level shifts of the host's atoms around a guest on a site of O next to Y on a site of Zr in monoclinic ZrO₂"], "method": "Every value is calculated by DFT, and not measured, in the plane-wave PAW program VASP 6.6.1. The cell has 144 sites, on a lattice from r²SCAN in our DFT code, with one mean-value k-point, a cutoff of 410 eV and the PAW files Cl_GW, O, Y_sv and Zr_sv. The start is the lowest state of this charge in an earlier search of many sites, shapes and spins, in r²SCAN and HSE06. Its relaxation is in the meta-GGA r²SCAN, as a closed shell. That state's bonds, charges and core levels are used to choose at most three atoms, within 5.5 Å of the defect. On that structure, r²SCAN, the screened hybrid HSE06 and the GGA PBEsol give each one's binding energy as the difference of two total energies (ΔSCF), without and with a whole core hole. Its electron leaves the cell, the valence electrons relax, and the atoms and the other core electrons are held. The hole has no spin, and there is no spin–orbit coupling. Such an energy holds a constant of the PAW file, so only its shift is given, from a reference in the same supercell. Our own code aligns each cell with the perfect one by its far atoms' core levels, and takes out the potential of a charged defect's images, as Kumagai and Oba's point charges (Phys. Rev. B 89, 195205) in the crystal's calculated static permittivity. Bader charges are from critic2, with the smooth valence density summed in the whole density's basins, so they can differ from all-electron ones. The warm-ups start from neutral atoms' density, which in a charged cell draws a harmless warning from VASP's mixer (BRMIX).", "definitions": "A positive shift is to a higher binding energy. It's that between two peaks of one sample, with one Fermi level, in the limit of few defects. A defect that moves the Fermi level also moves all the peaks together, which isn't counted. A charged defect's own potential is counted, with no screening by free carriers or by a nearby defect of the other sign. The initial-state part is from the Kohn–Sham core level in the ground state, and the screening part is the rest, which is negative where the electrons screen the hole better than at the reference. The final state is the one that an SCF with a closed shell reached, and there are no satellites, widths or intensities. Few atoms lie beside a dilute defect, so a shift doesn't show that its peak could be seen. A small v is a vacancy.", "lab_check": "This method missed its lab check, whose mark was a mean miss of 25%. On 36 shifts of a host's atom with one or two known bonds changed, r²SCAN's mean miss was 0.63 eV, or 56% of the measured shifts' mean size (59% in HSE06 and 52% in PBEsol). Of the 34 that were measured at 0.3 eV or more, it gave 33 the right sign and 1 almost no shift, but it gave the smaller shift of Si–H in silicon the wrong sign. All are lines of O, C, Si, Ge or As, so no metal's line was checked, and none was measured at a lone defect in a bulk crystal. They are of the same bond at a surface, at an interface or in a film, where its strain, screening and charge differ. Our shift was too large in 13 of the 14 where our defect was charged (mostly O–H), and too small in 15 of the 22 where it was neutral. On 6 shifts between two forms of a guest, mostly in heavily doped or implanted samples, r²SCAN's mean miss was 2.55 eV (89%), with every sign right. Most of that miss is from two shifts in SiO₂ between forms of opposite charge, which it made about 2.5 times too large.", "known_error": "In our tests in r²SCAN, a cell about twice as large moved 35 shifts at 16 charged defects by a mean 0.02 eV (1.5% of their mean size) and at most 0.08, and 12 shifts at 6 neutral ones by a mean 0.04 eV (6%) and at most 0.15, at a deep defect in silicon. A cutoff of 600 eV with harder PAW files for the light elements moved 20 shifts by a mean 0.01 eV (0.7%). Like atoms' core levels in the perfect cells differ by up to 0.04 eV, and mostly by under 0.01, so a shift of under 0.1 eV means little. Searching 61 defects again, with three times the random moves, found a lower state at 7 of their 183 stable charges (4%).", "notes": ["A list of an atom's neighbours stops at twelve or fourteen, and may skip mere contacts, so more atoms can lie within its range of lengths."], "lines": [{"line": "Cl 2p", "atom": "Cl1", "which": "the defect's own Cl", "neighbours_in_r²SCAN": "4 Zr at 2.44 to 3.28 Å, 9 O at 2.62 to 3.02 Å and 1 Y at 2.69 Å", "Bader_charge_in_r²SCAN_e": -0.7, "against": "the line of Cl_O(+1) in the same crystal", "shift_eV": {"r²SCAN": -0.25, "HSE06": -0.27, "PBEsol": -0.25}, "agreement_between_methods": "The three methods agree on the sign. They span 0.02 eV, or 8% of their mean size.", "parts_in_r²SCAN_eV": {"initial_state": -0.29, "screening": 0.04}, "alignment_and_images_included_in_r²SCAN_eV": -0.21, "reference_sites_in_r²SCAN": [{"neighbours": "5 Zr at 2.43 to 3.29 Å and 9 O at 2.64 to 3.04 Å", "Bader_charge_e": -0.68}]}, {"line": "Y 3d", "atom": "Y2", "which": "the defect's own Y", "neighbours_in_r²SCAN": "6 O at 2.17 to 2.35 Å and 1 Cl at 2.69 Å", "Bader_charge_in_r²SCAN_e": 2.22, "against": "the line of Y_Zr(-1) in the same crystal", "shift_eV": {"r²SCAN": 0.48, "HSE06": 0.51, "PBEsol": 0.44}, "agreement_between_methods": "The three methods agree on the sign. They span 0.07 eV, or 15% of their mean size.", "parts_in_r²SCAN_eV": {"initial_state": 0.54, "screening": -0.06}, "alignment_and_images_included_in_r²SCAN_eV": 0.22, "reference_sites_in_r²SCAN": [{"neighbours": "7 O at 2.17 to 2.36 Å", "Bader_charge_e": 2.23}]}, {"line": "Zr 3d", "atom": "Zr9", "which": "the Zr whose bonds the defect changes most, or one of several such, which is on or near a site of its own, 2.4 Å from the nearest part of the defect", "neighbours_in_r²SCAN": "6 O at 2.05 to 2.28 Å and 1 Cl at 2.44 Å", "Bader_charge_in_r²SCAN_e": 2.6, "against": "the line of Zr in the perfect crystal", "shift_eV": {"r²SCAN": 0.03, "HSE06": 0.04, "PBEsol": 0.01}, "agreement_between_methods": "The three methods agree that it's within 0.1 eV of zero. They span 0.03 eV.", "parts_in_r²SCAN_eV": {"initial_state": 0.09, "screening": -0.06}, "alignment_and_images_included_in_r²SCAN_eV": 0.01, "reference_sites_in_r²SCAN": [{"neighbours": "7 O at 2.05 to 2.27 Å", "Bader_charge_e": 2.66}]}], "structure_in_r²SCAN": {"shape": "One Cl lies 0.76 Å from a 3-fold site of O, with 2 Zr at 2.44 to 2.46 Å, 9 O at 2.62 to 3.02 Å and 1 Y at 2.69 Å. One Y lies on a 7-fold site of Zr, with 6 O at 2.17 to 2.35 Å and 1 Cl at 2.69 Å. Those two atoms are 2.69 Å apart. The site of O that holds Cl is of kind 2 of 2, which has 3 Zr at 2.05 to 2.16 Å in the perfect crystal.", "largest_force_eV_per_Å": 0.03, "triplet_above_the_closed_shell_at_this_structure_and_k_point_eV": 4.23, "nearest_and_most_shifted_atoms": {"columns": "atom, x, y and z (Å from the defect's middle), Bader charge (e), and initial-state shift (eV; Cl 2p, O 1s, Y 3d and Zr 3d) from its own site in the perfect crystal, or for one of the defect's own atoms from its reference", "rows": ["Cl1 -0.269 0.181 -1.303 -0.70 -0.29", "Y2 0.270 -0.181 1.303 +2.22 +0.54", "O3 -0.932 1.514 1.912 -1.32 -0.30", "O4 0.987 -1.671 2.730 -1.36 -0.16", "O5 -1.644 -1.194 0.865 -1.32 -0.20", "O6 1.455 0.977 2.922 -1.37 -0.24", "O7 1.421 -1.745 0.010 -1.36 -0.15", "O8 1.847 1.135 0.163 -1.37 -0.18", "Zr9 0.891 2.323 -1.498 +2.60 +0.09", "Zr10 -2.544 -0.686 -0.976 +2.59 +0.02", "O11 -1.220 -2.237 -1.615 -1.29 -0.09", "O12 0.111 1.670 -3.541 -1.30 -0.15", "O13 -2.913 0.900 -2.393 -1.35 +0.04", "O14 2.338 0.997 -2.440 -1.35 -0.04", "O15 1.782 -1.562 -2.617 -1.35 -0.07", "O16 -1.001 3.093 -1.643 -1.31 +0.18", "O17 -3.480 -1.634 -2.620 -1.35 +0.17", "O18 1.859 3.721 -2.651 -1.34 +0.39"]}, "references": {"Cl_O(+1)": "One Cl lies 0.68 Å from a 3-fold site of O, with 3 Zr at 2.43 to 2.63 Å and 9 O at 2.64 to 3.04 Å. The site of O that holds Cl is of kind 2 of 2, which has 3 Zr at 2.05 to 2.16 Å in the perfect crystal.", "Y_Zr(-1)": "One Y lies on a 7-fold site of Zr, with 7 O at 2.17 to 2.36 Å."}, "primitive_cell_Å": ["5.1534 0.0000 -0.0098", "0.0000 5.2249 0.0000", "-0.8617 0.0000 5.2606"], "supercell_matrix": [[-1, -2, -1], [1, -2, 1], [-2, 1, 1]], "nearest_image_Å": 12.5}, "run_times": ["r²SCAN relaxation in VASP, with core levels and a triplet's single point, 3 runs (144 atoms): 869 to 2,863 s each on 16 vCPUs (AMD EPYC, Intel Xeon).", "r²SCAN relaxation of the perfect cell in VASP, with core levels and Bader charges (144 atoms): 405 s on 16 vCPUs (AMD EPYC).", "r²SCAN single point in VASP, and its Bader charges in critic2, 4 runs (144 atoms): 234 to 360 s each on 16 vCPUs (AMD EPYC, Intel Xeon).", "r²SCAN single points without a core hole and with each, in VASP, from a semilocal warm-up, 5 runs (144 atoms): 319 to 978 s each on 16 vCPUs (AMD EPYC, Intel Xeon).", "HSE06 single point without a core hole, in VASP, from a semilocal warm-up, 4 runs (144 atoms): 642 to 1,351 s each on 16 vCPUs (AMD EPYC, Intel Xeon).", "HSE06 single point with a core hole, in VASP, from a semilocal warm-up, 8 runs (144 atoms): 1,059 to 1,559 s each on 16 vCPUs (AMD EPYC, Intel Xeon).", "PBEsol single points without a core hole and with each, in VASP, from a semilocal warm-up, 5 runs (144 atoms): 167 to 879 s each on 16 vCPUs (AMD EPYC).", "PBEsol single point without a core hole, in VASP, from a semilocal warm-up (144 atoms): 140 s on 16 vCPUs (AMD EPYC)."]}